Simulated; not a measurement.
{"title": "Diffusion of Si through ordered TiTaN₂, by N vacancies", "series": ["Guests in ordered TiTaN₂, on the N site", "Si in conducting nitrides, on a non-metal's site"], "method": "Plane-wave PAW DFT in our DFT code, in a neutral periodic cell of the ideal crystal, of fixed size, at 0 K, with no zero-point energy or spin–orbit coupling. The learned potential PET-OMat-S 1.0 proposed starting structures, and gives none of the values. r²SCAN relaxed them with quicker settings: a 2×2×2 k-mesh, a smearing of 0.2 eV, coarser grids, larger cores for a host's late metals, and plane waves that fade out around 390 eV. r²SCAN's energies are single points at those structures, on a 6×6×6 mesh (interpolated from a coarser one) with that cutoff at 510 eV and a search for lower electronic and magnetic states, and are extrapolated from a smearing of 0.1 eV to none. PBEsol, RPBE and optB86b-vdW gave single points on the coarse mesh, with spin only where r²SCAN has moments and with those structures stretched to each one's own lattice, and take r²SCAN's correction for the mesh. HSE06 did likewise at r²SCAN's lattice, for r²SCAN's lowest form and highest saddle alone, though a hybrid on so coarse a mesh is unreliable in a conductor. Tantalum has 13 valence electrons.", "search": "The potential found 21 forms and tried 116 paths between them. r²SCAN then made 27 relaxations, screened the saddles that could matter by single points, and made 38 climbing-image elastic bands, from bent starts. No saddle's vibrations were calculated. The search allows one vacancy, within 5.5 Å of the guest, and at most one host atom on a wrong site, so it leaves out clusters of vacancies. This is diffusion through the perfect lattice, while in a real film grain boundaries are often much faster.", "definitions": "The migration barrier is the highest saddle of the lowest path found on which the guest can travel without end, over the defect's lowest form. The pair has to travel as a whole, so the vacancy must also get round the guest, or leave it and come back. A binding energy is positive where the two attract. The activation energies are the highest saddle over the lone guest on its site, with and without the cost of making the vacancy, and hold at low temperature while few guests are paired. But where a vacancy costs less than the binding energy, most guests on these sites are paired in equilibrium, so the one with equilibrium vacancies counts from the pair, and equals the migration barrier. Clusters aren't allowed for. A guest that prefers another sort of site has to pay that difference too. A removed host atom joins its own pure element (hexagonal close-packed Ti; body-centred cubic Ta; N₂ gas), so energies for different sites aren't for one equilibrium. A relaxation volume is by how much the defect would swell the crystal at a fixed shape (which the bulk modulus also assumes), and directions are on the conventional cell's three axes.", "known_errors": "Against measurements, the main method's activation energies with equilibrium vacancies, taken at a pure element's chemical potential or midway between the two and not at these records' narrower limits, were 51% off on average (2.25 eV, and at worst 101% too high, for Mo in MoSi₂) for 10 cases in TiC, ZrC, NbC, NiAl, MoSi₂, TiSi₂, CoSi₂ and TiN, and 9 were too high. That misses our mark for the values. The other functionals erred alike. The cell's size and the search's limits explain a part. The rest, which wasn't tested, is probably that real samples are off stoichiometry, and diffuse by clusters of defects or along boundaries. So diffusion in a real film may be many decades faster. The barrier wasn't checked apart from the other terms. In tests, a final mesh 1.6 times as dense moved 9 barriers by 0.01 eV on average (0.4% of their size, and 0.03 eV at most), and 21 vacancies' formation energies by 0.03 eV on average (1.4% of their size, and 0.13 eV at most). Cells of twice the size moved 14 barriers by 0.09 eV on average (3.0% of their size, and 0.39 eV at most), and 12 vacancies' formation energies by 0.07 eV on average (2.3% of their size, and 0.29 eV at most). VASP in our DFT code's place moved 7 barriers by 0.01 eV on average (0.3% of their size, and 0.02 eV at most), and 4 vacancies' formation energies by 0.01 eV on average (0.3% of their size, and 0.02 eV at most). The search can miss a lower path or form. Of 53 routes that a test searched again, twice as hard and with other potentials, 4 ended with a saddle or a resting form over 0.1 eV lower, and 2 with one that much higher, by up to 23% of the barrier. Binding energies are less sure in proportion. The denser mesh moved 7 of them by 0.03 eV on average (9% of their size, and 0.06 eV at most), and the larger cells moved 10 by 0.04 eV (10%, and 0.14 eV at most).", "host": {"name": "ordered TiTaN₂", "structure": "rock salt with its two metals in the γ-LiFeO₂ order, as a model of the random alloy", "space_group": "I4_1/amd (141)", "r²SCAN lattice constants, Å": [4.319, 4.319, 8.647], "r²SCAN bulk modulus, GPa": 322, "supercell": "128 sites, at least 12.22 Å from their images", "formation energy, eV per atom": {"r²SCAN": -1.5, "PBEsol": -1.53, "RPBE": -1.12, "optB86b-vdW": -1.53}, "r²SCAN mean Bader charges, e": {"Ti": 1.74, "Ta": 2.06, "N": -1.9}}, "values": {"migration barrier, eV": {"r²SCAN": 2.62, "PBEsol": 2.69, "RPBE": 2.45, "optB86b-vdW": 2.66}, "vacancy's formation energy, eV": {"against pure N": {"r²SCAN": 1.84, "PBEsol": 2.62, "RPBE": 1.51, "optB86b-vdW": 2.46}}, "activation energy with equilibrium vacancies, eV": {"against pure N": {"r²SCAN": 4.15, "PBEsol": 4.58, "RPBE": 3.48, "optB86b-vdW": 4.5}}, "binding energy of the lowest pair, eV": {"r²SCAN": 0.32, "PBEsol": 0.73, "RPBE": 0.47, "optB86b-vdW": 0.61}, "activation energy at a fixed concentration of vacancies, eV": {"r²SCAN": 2.3, "PBEsol": 1.96, "RPBE": 1.98, "optB86b-vdW": 2.04}, "r²SCAN binding energy of a pair 5.29 Å apart, partly with the quicker settings, eV": -0.05, "the path's highest hop that moves the guest": {"in which": "the guest moves 2.72 Å", "its top over the lowest pair, eV": {"r²SCAN": 2.56, "PBEsol": 2.69, "RPBE": 2.45, "optB86b-vdW": 2.66}}, "directions": "That barrier is for travel within the (0 0 1) plane or any equivalent. A vacancy that goes further than 5.5 Å from the guest wasn't tried, and might open more directions at that barrier.", "migration barrier in all three dimensions (an upper bound), eV": {"r²SCAN": 2.65, "PBEsol": 2.73, "RPBE": 2.5, "optB86b-vdW": 2.74, "HSE06": 2.36}, "agreement": "r²SCAN, PBEsol, RPBE and optB86b-vdW put the migration barrier from 2.45 to 2.69 eV, a spread of 9% of r²SCAN's value."}, "rates": {"about": "Each is log₁₀ of a rate in s⁻¹, as ν exp(−E/kT) with that functional's energy. ν is 16 THz, the frequency in a sine-shaped well of the limiting hop's r²SCAN height, length and mass. That leaves out the entropy and the number of equivalent hops, which can add two or more decades, and an error of 0.1 eV is 0.75 decades at 400 °C.", "one pair's passages over the highest saddle": {"100 °C": {"r²SCAN": -22.2, "PBEsol": -23.1, "RPBE": -19.8, "optB86b-vdW": -22.7}, "400 °C": {"r²SCAN": -6.4, "PBEsol": -6.9, "RPBE": -5.1, "optB86b-vdW": -6.7}, "800 °C": {"r²SCAN": 0.9, "PBEsol": 0.6, "RPBE": 1.7, "optB86b-vdW": 0.7}}}, "the lowest form, in r²SCAN": {"form": "The guest is on a site of N, 0.18 Å from its centre. Empty site: N (4.2 Å from the guest).", "guest's nearest atoms' distances, Å": {"Ti": [2.31, 2.33, 2.34], "Ta": [2.37, 2.37, 2.39], "N": [2.92, 2.94, 2.95]}, "guest's Bader charge, e": -1.13, "guest's Bader volume, Å³": 15.4, "guest's moment, μB": 0.0, "relaxation volume, Å³": 10.8, "atoms around the guest (x y z from it, Å)": "Ti -0.26 0.20 2.28; Ti -0.24 -2.31 -0.23; Ti -0.15 2.33 -0.13; Ta 2.36 0.09 -0.12; Ta -2.37 0.11 -0.15; Ta -0.16 0.13 -2.39; N 2.02 0.06 2.11; N -0.14 -2.09 2.05; N 2.02 -2.14 -0.14; N -0.09 2.27 2.01; N 2.05 2.27 -0.12; N 2.05 0.07 -2.32; N -0.16 -2.09 -2.30; N -2.36 -2.07 -0.09; N -2.37 0.08 2.08; N -0.16 2.30 -2.22; N -2.34 2.23 -0.12; N -2.34 0.03 -2.30"}, "the highest saddle, in r²SCAN": {"on a hop in which": "an atom of N moves 1.66 Å", "that atom's nearest atoms' distances, Å": {"Ti": [1.86, 1.9], "Ta": [2.09, 2.29]}, "guest's nearest atoms' distances, Å": {"Ti": [2.3, 2.34, 2.35], "Ta": [2.35, 2.35, 2.38], "N": [2.95, 2.97, 2.99]}, "guest's Bader charge, e": -1.22, "guest's Bader volume, Å³": 15.8, "guest's moment, μB": 0.0, "relaxation volume, Å³": 15.0, "atoms around the guest (x y z from it, Å)": "Ti 0.18 0.03 2.30; Ti -0.11 2.33 0.17; Ti 0.12 -2.34 -0.18; Ta 2.32 0.38 -0.15; Ta -2.34 0.04 -0.21; Ta 0.07 0.03 -2.38; N 1.50 2.40 -0.85; N -2.12 -0.01 2.09; N 2.23 -2.00 -0.13; N 0.03 -2.18 2.10; N -2.12 -2.17 -0.10; N 2.26 0.03 2.09; N 0.01 2.22 2.18; N 0.04 -2.11 -2.28; N -2.21 2.22 -0.06; N -2.11 0.04 -2.36; N 2.22 0.02 -2.32"}, "path": {"about": "Energies here are r²SCAN's with the quicker settings, over form A, which is the lowest with the final ones. These hops can be repeated without end, and each round advances the guest by 3.05 Å along [1 -1 0] on average.", "forms": {"A": {"energy, eV": 0.0, "form": "The guest is on a site of N, 0.18 Å from its centre. Empty site: N (4.2 Å from the guest)."}, "B": {"energy, eV": 0.39, "form": "The guest is on a site of N, 0.12 Å from its centre. Empty site: N (5.3 Å from the guest)."}, "C": {"energy, eV": 2.21, "form": "The guest is on a site of N, 0.14 Å from its centre. Empty or shared sites: N (3.0 Å from the guest), N (5.2 Å from the guest). An atom of N (4.0 Å from the guest) lies off the sites, 1.88 Å from an atom of Ti."}, "D": {"energy, eV": 0.46, "form": "The guest is on a site of N, 0.23 Å from its centre. Empty site: N (2.9 Å from the guest)."}, "E": {"energy, eV": 2.34, "form": "The guest is on a site of N, 0.32 Å from its centre. Empty or shared sites: N (2.8 Å from the guest), N (2.8 Å from the guest). An atom of N (2.8 Å from the guest) lies off the sites, 1.86 Å from an atom of Ti."}, "F": {"energy, eV": 0.58, "form": "The guest is on a site of N, 0.11 Å from its centre. Empty site: N (3.0 Å from the guest)."}}, "hops": [{"from": "A", "to": "B", "in which": "an atom of N moves 3.21 Å", "top, eV": 2.37}, {"from": "B", "to": "C", "in which": "an atom of N moves 1.58 Å", "top, eV": 2.43}, {"from": "C", "to": "D", "in which": "an atom of N moves 1.52 Å", "top, eV": 2.29}, {"from": "D", "to": "E", "in which": "an atom of N moves 1.67 Å", "top, eV": 2.59}, {"from": "E", "to": "F", "in which": "an atom of N moves 1.66 Å", "top, eV": 2.65}, {"from": "F", "to": "E", "in which": "an atom of N moves 1.66 Å", "top, eV": 2.65}, {"from": "E", "to": "D", "in which": "an atom of N moves 1.67 Å", "top, eV": 2.59}, {"from": "D", "to": "D", "in which": "the guest moves 2.72 Å", "top, eV": 2.45}, {"from": "D", "to": "C", "in which": "an atom of N moves 1.52 Å", "top, eV": 2.29}, {"from": "C", "to": "B", "in which": "an atom of N moves 1.58 Å", "top, eV": 2.43}, {"from": "B", "to": "A", "in which": "an atom of N moves 3.21 Å", "top, eV": 2.37}]}, "run_times": ["r²SCAN relaxation of the perfect supercell, in our DFT code (128 atoms): 82 s on 16 vCPUs (AMD EPYC).", "r²SCAN single points at the full cutoff, on the fine mesh with a search for lower electronic states, and on the coarse mesh, in our DFT code, 9 runs (127 to 128 atoms): 497 to 1,852 s each on 32 vCPUs (AMD EPYC, AMD EPYC 9755, Intel Xeon).", "single points in PBEsol, RPBE, optB86b-vdW, in our DFT code, 4 runs (127 to 128 atoms): 118 to 1,446 s each on 8 vCPUs (AMD EPYC, AMD EPYC 9755).", "relaxations of a reference crystal or molecule in each functional, in our DFT code, 10 runs (1 to 8 atoms): 5 to 110 s each on 8 vCPUs (AMD EPYC).", "a search for forms and paths with the learned potential PET-OMat-S 1.0, which only proposes structures (127 atoms): 1,476 s on 8 vCPUs (AMD EPYC).", "a stretch of the search for the lowest path, which is many r²SCAN relaxations and elastic bands, in our DFT code, 11 runs (127 atoms): 858 to 3,524 s each on 16 vCPUs (AMD EPYC, AMD EPYC 9755, Intel Xeon).", "single points in HSE06, in our DFT code (127 atoms): 56 s on one H100.", "a search for single sites' forms with the learned potential PET-OMat-S 1.0, which only proposes structures, 2 runs (127 to 128 atoms): 65 to 426 s each on 4 vCPUs (AMD EPYC).", "r²SCAN relaxations of one site, in our DFT code, 2 runs (127 to 128 atoms): 227 to 265 s each on 8 vCPUs (AMD EPYC, Intel Xeon)."]}